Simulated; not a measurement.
{"formula": "C10H12N6O4S2", "space_group": "P-1", "property": "orbital make-up of the electronic states", "method": {"name": "r²SCAN+rVV10, with Löwdin's projections of the states", "program": "our DFT code", "known_error": "In our tests on 61 crystals, our DFT code and VASP agreed within 0.05 eV on a centre and 1 point on a share nine times in ten, but another choice of orbitals often changes a share by 10 to 60% of itself, and typically moves a centre by 0.1 eV, or by 0.3 for an early metal's d and 0.7 for a metal's p."}, "notes": ["Our DFT code projects the states on free atoms' orbitals, made orthogonal by Löwdin's method, and our own script averages over energy, so counts and shares are approximate.", "A shell's centre is the mean energy of the middle 80% of its filled states, over all its element's atoms, and its marks are the means around their 10% and 90% points. Its count includes its share of the bonds, so a formally empty shell has one too.", "What a shell has below the lowest energy that is counted, as in the 2s bands of N, O and F, is left out, so its count can be short.", "Energies are from the valence-band top, and states are counted down to −12 eV. A shell may have gaps between its marks, so its centre is a mean and needn't be a level. Weight in a distant band can pull a mark far out, and the centre too.", "The shares of the highest filled and the lowest empty state are means over any states that are degenerate with them. Those within 0.3 eV can differ, since a flatter band nearby can outweigh that state.", "The rest of the states lies in shells that aren't named, such as most elements' outer s, or in no orbital, as between the atoms.", "The remaining notes are on the crystal's structure and ground state.", "In a crystal of molecules, the gap in r²SCAN+rVV10 was typically 35 to 45% narrower than by G₀W₀ in our tests."], "values": {"filled_shells": {"C 2p": {"electrons_per_atom": 2.6, "centre_eV": -4.87, "lower_mark_eV": -9.6, "upper_mark_eV": -1.0}, "H 1s": {"electrons_per_atom": 0.6, "centre_eV": -6.04, "lower_mark_eV": -9.9, "upper_mark_eV": -3.0}, "O 2p": {"electrons_per_atom": 4.7, "centre_eV": -3.03, "lower_mark_eV": -6.7, "upper_mark_eV": -0.6}, "N 2p": {"electrons_per_atom": 3.8, "centre_eV": -4.5, "lower_mark_eV": -9.6, "upper_mark_eV": -0.6}, "S 3p": {"electrons_per_atom": 2.7, "centre_eV": -4.71, "lower_mark_eV": -9.5, "upper_mark_eV": -1.3}}, "shares_within_0.3_eV_of_the_valence_band_top_percent": {"N 2p": 49, "O 2p": 22, "C 2p": 21, "S 3p": 3, "H 1s": 1, "the rest": 3}, "shares_within_0.3_eV_of_the_conduction_band_bottom_percent": {"C 2p": 61, "N 2p": 14, "S 3p": 10, "O 2p": 8, "H 1s": 1, "the rest": 5}, "shares_of_the_highest_filled_state_percent": {"N 2p": 57, "C 2p": 24, "O 2p": 13, "S 3p": 4, "H 1s": 1, "the rest": 1}, "shares_of_the_lowest_empty_state_percent": {"C 2p": 59, "N 2p": 16, "S 3p": 10, "O 2p": 8, "H 1s": 1, "the rest": 7}}, "structure": {"cell": {"a": 5.069, "b": 10.7, "c": 13.437, "alpha": 70.3, "beta": 87.66, "gamma": 83.18}, "sites": [["C", "2i", 0.0118, 0.2285, 0.2075], ["C", "2i", 0.0946, 0.0933, 0.2551], ["C", "2i", 0.0986, 0.5685, 0.3045], ["C", "2i", 0.2321, 0.3741, 0.586], ["C", "2i", 0.3119, 0.0364, 0.213], ["C", "2i", 0.3244, 0.9335, 0.9265], ["C", "2i", 0.3751, 0.8384, 0.5468], ["C", "2i", 0.3407, 0.251, 0.083], ["C", "2i", 0.4395, 0.1163, 0.1247], ["C", "2i", 0.4149, 0.199, 0.5224], ["H", "2i", 0.0105, 0.9662, 0.6768], ["H", "2i", 0.156, 0.7224, 0.7621], ["H", "2i", 0.1081, 0.0979, 0.9409], ["H", "2i", 0.1424, 0.4903, 0.0981], ["H", "2i", 0.1632, 0.6688, 0.0535], ["H", "2i", 0.2334, 0.765, 0.5743], ["H", "2i", 0.2733, 0.9367, 0.5045], ["H", "2i", 0.3829, 0.9315, 0.2498], ["H", "2i", 0.3931, 0.1316, 0.8631], ["H", "2i", 0.4717, 0.8467, 0.6152], ["H", "2i", 0.4351, 0.3163, 0.0144], ["H", "2i", 0.451, 0.6121, 0.5159], ["O", "2i", 0.1834, 0.8536, 0.9884], ["O", "2i", 0.2515, 0.1257, 0.5725], ["O", "2i", 0.4925, 0.6716, 0.1978], ["O", "2i", 0.4831, 0.4236, 0.2533], ["N", "2i", 0.0323, 0.5314, 0.6458], ["N", "2i", 0.132, 0.3064, 0.1226], ["N", "2i", 0.2235, 0.4989, 0.5829], ["N", "2i", 0.2158, 0.5739, 0.1035], ["N", "2i", 0.2686, 0.0651, 0.9038], ["N", "2i", 0.4133, 0.3243, 0.5281], ["S", "2i", -0.0014, 0.2853, 0.6682], ["S", "2i", 0.3524, 0.5568, 0.2122]], "relaxed_in": "r²SCAN+rVV10", "starting_structure": "a measured one from the Crystallography Open Database"}, "ground_state": {"method": "r²SCAN+rVV10", "program": "our DFT code", "energy_above_hull_meV_per_atom": 220, "magnetic_order": "none"}, "notes_on_the_results": {"notes": ["The remaining notes are on the crystal's structure and ground state.", "Its volume ends 8% smaller than in the measured structure from which it began. The calculation leaves out thermal and zero-point expansion."]}, "run_times": {"this_property": ["Our DFT code, r²SCAN+rVV10 single point with density of states (68 atoms, 45 k-points, 330-point k-mesh for the density of states): 3.1 min on 16 vCPUs (AMD EPYC)."]}}